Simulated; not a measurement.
{"formula": "La3Au4Ge2", "space_group": "C2/m", "property": "orbital make-up of the electronic states", "method": {"name": "r²SCAN, with Löwdin's projections of the states", "program": "our DFT code", "known_error": "In our tests on 61 crystals, our DFT code and VASP agreed within 0.05 eV on a centre and 1 point on a share nine times in ten, but another choice of orbitals often changes a share by 10 to 60% of itself, and typically moves a centre by 0.1 eV, or by 0.3 for an early metal's d and 0.7 for a metal's p."}, "notes": ["Our DFT code projects the states on free atoms' orbitals, made orthogonal by Löwdin's method, and our own script averages over energy, so counts and shares are approximate.", "A shell's centre is the mean energy of the middle 80% of its filled states, over all its element's atoms, and its marks are the means around their 10% and 90% points. Its count includes its share of the bonds, so a formally empty shell has one too.", "Energies are from the Fermi level, and states are counted down to −12 eV, or −17 for La 5d, Ge 4s and Ge 4p. A shell may have gaps between its marks, so its centre is a mean and needn't be a level. Weight in a distant band can pull a mark far out, and the centre too.", "Densities of states are of both spins, and are converged to about 5%, except beside narrow peaks and in dips. Those at the Fermi level are averaged over about 0.1 eV, so beside a steep edge they take in its tail.", "The rest of the states lies in shells that aren't named, such as most elements' outer s, or in no orbital, as between the atoms. Most metals' empty p shells aren't projected on, so their neighbours' counts and shares take in part of that weight.", "The d shell of La is wide enough to take in part of the neighbours' states, so its weight in the filled states and at the Fermi level can be too high.", "The f shell of La is empty in the free atom, so its count is mixed in from other states, and its weight in the filled states and at the Fermi level depends much on the projection.", "These states are calculated without spin–orbit coupling, which would split Au 5d."], "values": {"filled_shells": {"La 5d": {"electrons_per_atom": 2.0, "centre_eV": -2.76, "lower_mark_eV": -6.8, "upper_mark_eV": -0.4}, "La 4f": {"electrons_per_atom": 0.2, "centre_eV": -1.91, "lower_mark_eV": -5.4, "upper_mark_eV": -0.3}, "Au 5d": {"electrons_per_atom": 9.6, "centre_eV": -4.9, "lower_mark_eV": -5.9, "upper_mark_eV": -3.7}, "Ge 4s": {"electrons_per_atom": 1.5, "centre_eV": -8.48, "lower_mark_eV": -9.5, "upper_mark_eV": -3.1}, "Ge 4p": {"electrons_per_atom": 3.2, "centre_eV": -2.3, "lower_mark_eV": -5.6, "upper_mark_eV": -0.5}}, "states_at_the_fermi_level_per_eV_per_atom": 0.24, "mean_states_per_eV_per_atom_in_ranges_from_the_fermi_level": {"−1.5 to 0 eV": 0.6, "−0.3 to 0 eV": 0.31, "0 to 0.3 eV": 0.24, "0 to 1.5 eV": 0.61}, "shares_at_the_fermi_level_percent": {"La 5d": 49, "Ge 4p": 16, "La 4f": 8, "Au 5d": 6, "Ge 4s": 1, "the rest": 21}, "states_at_the_fermi_level_per_eV_per_atom_of_its_element": {"La 5d": 0.35, "La 4f": 0.054, "Au 5d": 0.03, "Ge 4s": 0.01, "Ge 4p": 0.17}}, "structure": {"cell": {"a": 11.27, "b": 4.537, "c": 8.981, "beta": 109.28}, "sites": [["La", "2a", 0, 0, 0], ["La", "4i", 0.3355, 0, 0.3348], ["Au", "4i", 0.0583, 0, 0.3856], ["Au", "4i", 0.2836, 0, 0.9364], ["Ge", "4i", 0.393, 0, 0.7221]], "relaxed_in": "r²SCAN", "starting_structure": "a calculated one from the Alexandria database"}, "ground_state": {"method": "r²SCAN", "program": "our DFT code", "energy_above_hull_meV_per_atom": 7, "magnetic_order": "none"}, "notes_on_the_results": {"notes": ["Within 1.5 eV of the Fermi level the density of states, per eV and atom and averaged over about 0.1 eV, is highest (0.93) at +0.75 eV. Within 1.5 eV of the Fermi level it is lowest (0.22) at +0.10 eV."]}, "run_times": {"this_property": ["Our DFT code, r²SCAN single point with density of states (9 atoms, 405 k-points, 2,048-point k-mesh for the density of states): 58 s on 16 vCPUs (AMD EPYC)."]}}